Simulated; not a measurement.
{"formula": "Ba8IrAu2", "space_group": "C2/m", "property": "Mössbauer parameters", "of": {"nucleus": "193Ir"}, "method": {"name": "r²SCAN+rVV10", "program": "our DFT code", "known_error": "In our tests its isomer shifts missed 7 measured ones by 0.12 mm/s on average, of a range of 2.5, but none was in an alloy."}, "notes": ["The parameters are for atoms at rest. They are calculated with harder PAW data than usual. Velocities are for the γ ray of 73 keV. The splitting has the sign of eQVzz, for the ground level's tabulated quadrupole moment Q of +751 mb (Stone, IAEA, INDC(NDS)-0833, 2021).", "The isomer shift is against Ir metal, from the density at the nucleus by a straight line that is fitted to the measured shifts of 7 sites. So few sites make the known error itself unsure, and five of them are complex ions, which we calculated in salts of our own choice. We have compared this nucleus's splitting with measurement in only one oxide, where they agreed.", "Spin–orbit coupling is left out, which can move the gradients at and beside Ir and Au. In our tests it moved some heavy elements' by next to nothing, and Bi's in Bi₂Se₃ by over half.", "In our repeats, our DFT code's and VASP's largest splittings of this nucleus differed by over a quarter in 8 of 34 crystals."], "values": {"sites": {"Ir": {"isomer_shift_mm_per_s": 3.18}}}, "structure": {"cell": {"a": 15.14, "b": 9.163, "c": 7.857, "beta": 91.18}, "sites": [["Ba", "4i", 0.1198, 0, 0.3065], ["Ba", "4i", 0.3692, 0, 0.6567], ["Ba", "8j", 0.1177, 0.2353, 0.8429], ["Ir", "2a", 0, 0, 0], ["Au", "4i", 0.261, 0, 0.9976]], "relaxed_in": "r²SCAN+rVV10", "starting_structure": "a calculated one from the Alexandria database"}, "ground_state": {"method": "r²SCAN+rVV10", "program": "our DFT code", "energy_above_hull_meV_per_atom": 51, "magnetic_order": "none"}, "notes_on_the_results": {"notes": ["By Löwdin's projections, Ir's d orbitals hold 8.31 electrons, and dxy + dx²−y² − (dxz + dyz)/2 − dz² is +0.02, with z along the axis of Vzz. These counts move charge from anions to cations, so they compare only between sites with like neighbours, and to about 0.03 electron. A positive imbalance makes Vzz more positive, but uneven p orbitals, which aren't counted, often outweigh it.", "The remaining notes are on the crystal's structure and ground state.", "Another structure of this formula, one from Alexandria in space group C2/m too but with its atoms arranged differently, lies 16 meV per atom below the crystal."]}, "run_times": {"this_property": ["Our DFT code, r²SCAN+rVV10 single point with electric field gradients, 2 runs (11 atoms, 800 eV cutoff): 96 s (192 k-points) and 3.9 min (360 k-points) on 16 vCPUs (Intel Xeon).", "Our DFT code, r²SCAN+rVV10 single point (11 atoms, 192 k-points): 64 s on 16 vCPUs (Intel Xeon).", "Together these used 1.8 vCPU-hours."]}}